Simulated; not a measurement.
{"formula": "Sc2Nb4In3C3", "space_group": "C2/c", "property": "electric field gradients and quadrupole couplings", "method": {"name": "r²SCAN", "program": "dft", "known_error": "In our tests on 74 crystals, 83 quadrupole couplings of various elements lay typically 10% from the measured ones, and within 25% four times in five, though small ones can be far off."}, "notes": ["The gradients are for atoms at rest. Vzz is the tensor's principal value of largest size. A coupling is the size of eQVzz/h, for the isotope's tabulated quadrupole moment Q (Stone, IAEA, INDC(NDS)-0833, 2021). A site's number counts its element's sites in the structure's order.", "Spin–orbit coupling is left out, which can move the gradients at and beside In. In our tests it moved some heavy elements' by next to nothing, and Bi's in Bi₂Se₃ by over half."], "caution": "Some of these results are doubtful; see the notes after them.", "values": {"sites": {"Sc": {"Vzz_1e21_V_per_m2": 1.54, "asymmetry": 0.51, "isotope": "45Sc", "quadrupole_coupling_size_MHz": 8.17, "highest_NQR_line_MHz": 1.7}, "Nb1": {"Vzz_1e21_V_per_m2": 5.42, "asymmetry": 0.49, "isotope": "93Nb", "quadrupole_coupling_size_MHz": 41.9, "highest_NQR_line_MHz": 6.85}, "Nb2": {"Vzz_1e21_V_per_m2": 5.48, "asymmetry": 0.45, "isotope": "93Nb", "quadrupole_coupling_size_MHz": 42.4, "highest_NQR_line_MHz": 6.95}, "In1": {"Vzz_1e21_V_per_m2": -23.1, "asymmetry": 0.16, "Vzz_axis": "at 41° to its shortest bond (to Sc)", "isotope": "115In", "quadrupole_coupling_size_MHz": 432, "highest_NQR_line_MHz": 71.8}, "In2": {"Vzz_1e21_V_per_m2": -23.7, "asymmetry": 0.2, "Vzz_axis": "at 40° to its shortest bond (to Sc)", "isotope": "115In", "quadrupole_coupling_size_MHz": 443, "highest_NQR_line_MHz": 73.6}, "C1": {"Vzz_1e21_V_per_m2": 0.89, "asymmetry": 0.05}, "C2": {"Vzz_1e21_V_per_m2": -0.53, "asymmetry": 0.57}}}, "structure": {"cell": {"a": 9.745, "b": 5.628, "c": 14.828, "beta": 102.77}, "sites": [["Sc", "8f", 0.0488, 0.0795, 0.9102], ["Nb", "8f", 0.1093, 0.4083, 0.0775], ["Nb", "8f", 0.228, 0.421, 0.4226], ["In", "4e", 0, 0.559, 0.25], ["In", "8f", 0.1798, 0.0964, 0.252], ["C", "4c", 0.25, 0.25, 0], ["C", "8f", 0.0857, 0.2568, 0.5]], "relaxed_in": "r²SCAN", "starting_structure": "a calculated one from the Open Quantum Materials Database"}, "ground_state": {"method": "r²SCAN", "program": "dft", "energy_above_hull_meV_per_atom": 0, "magnetic_order": "none"}, "notes_on_the_results": {"notes": ["By Löwdin's projections, In1's p orbital along the axis of Vzz holds 1.03 electrons, and the two across it 0.64 each on average; In2's p orbital along the axis of Vzz holds 1.03 electrons, and the two across it 0.64 each on average. These counts move charge from anions to cations, so they compare only between sites with like neighbours, and to about 0.03 electron. In our tests such counts followed large changes of a gradient, but not always those of about 10%.", "At Sc, Nb1, Nb2, C1 and C2, a coarser mesh of k-points may change the gradient by up to a quarter, or by 0.04 × 10²¹ V/m² where it is small."]}, "run_times": {"this_property": ["r²SCAN single point with electric field gradients, 2 runs (24 atoms): 18 s (243 k-points) and 79 s (540 k-points) on 16 vCPUs.", "r²SCAN single point (24 atoms, 243 k-points): 33 s on 16 vCPUs (AMD EPYC).", "Together these used 35 vCPU-minutes."]}}